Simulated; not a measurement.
{"formula": "ScCoRhSn", "space_group": "F-43m", "property": "altermagnetism and spin splitting", "method": {"name": "r²SCAN", "program": "dft", "known_error": "Its classing of a given order agreed with a second analysis for all 137 antiferromagnets in our tests, so it is as sure as the calculated order and structure."}, "notes": ["The values leave out spin–orbit coupling.", "The remaining notes are on the crystal's structure and ground state.", "r²SCAN puts the magnetic metals Cr, Fe and Co too low in energy beside many of their compounds, so one that has been made can seem unstable, most of all where that element is among its competing phases.", "r²SCAN can give a metal moments that are too large, or that the real one lacks, and can choose the wrong order."], "caution": "The crystal's structure or ground state is in some doubt; see the notes after the results.", "values": {"is_altermagnet": false, "largest_spin_moment_within_a_sphere_μB": 1.53}, "structure": {"cell": {"a": 6.336}, "sites": [["Sc", "4a", 0, 0, 0], ["Co", "4c", 0.25, 0.25, 0.25], ["Rh", "4d", 0.75, 0.75, 0.75], ["Sn", "4b", 0.5, 0.5, 0.5]], "relaxed_in": "r²SCAN", "starting_structure": "a calculated one from the Open Quantum Materials Database"}, "ground_state": {"method": "r²SCAN", "program": "dft", "energy_above_hull_meV_per_atom": 15, "magnetic_order": "antiferromagnetic"}, "notes_on_the_results": {"notes": ["In the calculated order, spins are opposed in 2/3 of the Co–Co pairs at 4.48 Å and in none at 6.34 Å. The real crystal's pattern can be another.", "It isn't an altermagnet, since a translation takes one spin's atoms to the other's, which makes the two spins' bands the same at every k-point. None of the orders that were searched is one.", "The remaining notes are on the crystal's structure and ground state.", "In its magnetic order, a distortion strains the crystal by up to 0.2%, which is averaged out in the structure that is given."]}}